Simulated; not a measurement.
{"formula": "Ca3Al8", "space_group": "Immm", "property": "electric field gradients and quadrupole couplings", "method": {"name": "r²SCAN", "program": "dft", "known_error": "In our tests on 74 crystals, 83 quadrupole couplings of various elements lay typically 10% from the measured ones, and within 25% four times in five, though small ones can be far off."}, "notes": ["The gradients are for atoms at rest. Vzz is the tensor's principal value of largest size. A coupling is the size of eQVzz/h, for the isotope's tabulated quadrupole moment Q (Stone, IAEA, INDC(NDS)-0833, 2021). A site's number counts its element's sites in the structure's order."], "caution": "Some of these results are doubtful; see the notes after them.", "values": {"sites": {"Ca1": {"Vzz_1e21_V_per_m2": 0.4, "asymmetry": 0.86, "isotope": "43Ca", "quadrupole_coupling_size_MHz": 0.394, "highest_NQR_line_MHz": 0.078}, "Ca2": {"Vzz_1e21_V_per_m2": 0.38, "asymmetry": 0.5, "isotope": "43Ca", "quadrupole_coupling_size_MHz": 0.374, "highest_NQR_line_MHz": 0.078}, "Al1": {"Vzz_1e21_V_per_m2": -1.6, "asymmetry": 0.57, "Vzz_axis": "along c", "isotope": "27Al", "quadrupole_coupling_size_MHz": 5.68, "highest_NQR_line_MHz": 1.61}, "Al2": {"Vzz_1e21_V_per_m2": 3.17, "asymmetry": 0.13, "Vzz_axis": "along a", "isotope": "27Al", "quadrupole_coupling_size_MHz": 11.2, "highest_NQR_line_MHz": 3.36}, "Al3": {"Vzz_1e21_V_per_m2": 2.83, "asymmetry": 0.15, "Vzz_axis": "along a", "isotope": "27Al", "quadrupole_coupling_size_MHz": 10.0, "highest_NQR_line_MHz": 2.99}, "Al4": {"Vzz_1e21_V_per_m2": -1.04, "asymmetry": 0.09, "Vzz_axis": "along c (towards a neighbouring Al)", "isotope": "27Al", "quadrupole_coupling_size_MHz": 3.68, "highest_NQR_line_MHz": 1.1}}}, "structure": {"cell": {"a": 4.098, "b": 4.482, "c": 26.951}, "sites": [["Ca", "2a", 0, 0, 0], ["Ca", "4j", 0.5, 0, 0.3526], ["Al", "4i", 0, 0, 0.2532], ["Al", "4i", 0, 0, 0.4518], ["Al", "4j", 0.5, 0, 0.0955], ["Al", "4j", 0.5, 0, 0.1914]], "relaxed_in": "r²SCAN", "starting_structure": "a calculated one from the Alexandria database"}, "ground_state": {"method": "r²SCAN", "program": "dft", "energy_above_hull_meV_per_atom": 45, "magnetic_order": "none"}, "notes_on_the_results": {"notes": ["By Löwdin's projections, Al1's p orbital along the axis of Vzz holds 0.83 electrons, and the two across it 0.67 each on average; Al2's p orbital along the axis of Vzz holds 0.76 electrons, and the two across it 0.82 each on average; Al3's p orbital along the axis of Vzz holds 0.78 electrons, and the two across it 0.83 each on average. These counts move charge from anions to cations, so they compare only between sites with like neighbours, and to about 0.03 electron. In our tests an imbalance of under 0.2 electron followed the gradient poorly.", "At Ca1 and Ca2, a coarser mesh of k-points may change the gradient by up to a quarter, or by 0.04 × 10²¹ V/m² where it is small.", "Where the asymmetry is near 1, Vzz's sign and axis say little."]}, "run_times": {"this_property": ["r²SCAN single point with electric field gradients, 2 runs (11 atoms): 3 s (400 k-points) and 10 s (880 k-points) on 16 vCPUs (AMD EPYC).", "r²SCAN single point (11 atoms, 400 k-points): 7 s on 16 vCPUs (AMD EPYC).", "Together these used 5.3 vCPU-minutes."]}}